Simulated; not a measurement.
{"formula": "PCl5", "space_group": "P4/n", "property": "refractive index and optical absorption", "method": {"name": "r²SCAN+rVV10 by independent particles, moved to HSE06's gap, without excitons, local fields, phonons or spin–orbit coupling", "program": "dft", "known_error": "In our tests on three crystals of molecules or rare-gas atoms the refractive index was 6 to 9% too high, partly because their relaxed cells are denser than the measured ones."}, "notes": ["The onsets rest on HSE06's gap, which is too narrow in such crystals, and leave out excitons, which lower a real edge and so take back much of that error, or reverse it. In our two tests, that gap lay 0.3 and 0.4 eV above the measured edge of absorption.", "The remaining notes are on the crystal's structure and ground state.", "A real form can lie above another if it is made at high pressure or temperature. DFT can also misrank two forms, as r²SCAN puts rutile above anatase, and hcp Co above bcc.", "In a crystal of molecules, the gap in r²SCAN+rVV10 was typically 35 to 45% narrower than by G₀W₀ in our tests."], "values": {"refractive_index_at_long_wavelengths": 1.81, "electronic_permittivity": 3.28, "refractive_index_at_589_nm": 1.85, "refractive_index_at_589_nm_by_polarisation": {"across c": 1.84, "along c": 1.86}, "birefringence_at_long_wavelengths": 0.018, "birefringence_at_589_nm": 0.022, "abbe_number": 29, "onset_of_direct_absorption_at_1_per_μm_eV": 4.0, "onset_above_band_gap_eV": 0.83, "onset_of_direct_absorption_at_10_per_μm_eV": 4.14, "direct_absorption_at_589_nm_per_μm": 0, "efficiency_of_an_ideal_solar_cell_0.5_μm_thick_by_direct_absorption_percent": 0.7}, "measured": ["Measured: refractive index 1.674 (tetragonal, single crystal, at 589 nm, in the basal plane).", "Measured: refractive index 1.708 (tetragonal, single crystal, at 589 nm, along c)."], "structure": {"origin_choice": 2, "cell": {"a": 9.059, "c": 7.504}, "sites": [["P", "2a", 0.25, 0.75, 0], ["P", "2c", 0.25, 0.25, 0.3822], ["Cl", "2c", 0.25, 0.25, 0.0972], ["Cl", "2c", 0.25, 0.25, 0.675], ["Cl", "8g", 0.0268, 0.1686, 0.3865], ["Cl", "8g", 0.0811, 0.7998, 0.1493]], "relaxed_in": "r²SCAN+rVV10", "starting_structure": "a measured one from the Crystallography Open Database"}, "ground_state": {"method": "r²SCAN+rVV10", "program": "dft", "energy_above_hull_meV_per_atom": 8, "magnetic_order": "none"}, "notes_on_the_results": {"notes": ["Every transition is moved up by 1.00 eV, which makes the least direct gap 3.17 eV, as in HSE06. That is also its band gap.", "The transition across r²SCAN+rVV10's least direct gap, at Γ, is forbidden or nearly so: its Kane energy 2|p|²/m is under 0.01 eV. No transition at that point up to 3.0 eV higher has a mean Kane energy of 1 eV.", "Direct absorption that is under 1 per μm, but can still matter in a thick piece, begins at the least direct gap of 3.17 eV.", "The polarisations' onsets lie close together: their spread, from where one reaches 1 per μm to where all do, is 0.07 eV.", "Up to 10 eV, the mean ε₂, smoothed by 0.1 eV, has 6 peaks, of which the lowest in energy and the most prominent are 1.0 at 4.2 eV, 1.6 at 6.6 eV, 4.3 at 8.3 eV and 8.4 at 9.2 eV.", "Sunlight (AM1.5G) offers 1.1 mA/cm² above the band gap of 3.17 eV, of which a film 500 nm thick on a mirror, with no reflection at its front, absorbs 0.3. With only the radiative loss of a perfect absorber with that gap, a film's efficiency would be 0.7%.", "The remaining notes are on the crystal's structure and ground state.", "The crystal lies 8 meV per atom above another structure of this formula, one from the Materials Project in space group C2/m, made of separate Cl, PCl₄ and PCl₆ groups."]}, "run_times": {"this_property": ["HSE06 single point with band energies (24 atoms, 3×3×3 k-mesh, bands at 6 k-points): 28 s on 16 vCPUs (AMD EPYC).", "r²SCAN+rVV10 single point with independent-particle optics (24 atoms, 36 k-points, 191 bands, k·p interpolation between the k-points): 3.2 min on 4 vCPUs (Intel Xeon).", "r²SCAN+rVV10 single point with independent-particle optics (24 atoms, 36 k-points, 1 k-point for the optics, 42 empty bands): 16 s on 16 vCPUs (AMD EPYC).", "Together these used 25 vCPU-minutes."]}}